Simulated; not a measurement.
{"material": "AuIn₂ on AlN(0001)", "family": "contacts to nitride semiconductors", "design": {"semiconductor": "AlN", "face": "(0001)", "contact": "AuIn2"}, "name": "AuIn₂ on AlN(0001)", "semiconductor": "AlN", "semiconductor_face": "(0001)", "contact": "AuIn2", "contact_structure": "relaxed from COD 9009001", "contact_space_group": "Fm-3m", "spin": "none, so any magnetic order is left out", "terminating_element": null, "segregated_element": null, "method": "Periodic cells of alternating semiconductor and contact, each with two interfaces and its own orientation of the contact, which takes the strain. The learned potential PET-MAD chose each cell's endings and arrangement. Our DFT code then relaxed all but the semiconductor's middle in r²SCAN (PAW, 480 eV). A barrier joins r²SCAN's Fermi level to the bulk's HSE06 band edges through the electrostatic potential in that middle, with spin–orbit coupling in the valence edge. It is the named face's, and the interface energy is the mean of that face's and the opposite one's. The interface energy is against the bulk semiconductor and the strained contact, whose strain energy is the learned potential's, at the chemical potentials given, which are in the middle of any range that is left free, and against the pure element for any added atoms. That with no reservoir has each cell at the potentials that favour it least, of those that the two crystals allow. A relaxation has settled once its forces are under 0.12 eV/Å and the next step promises under 0.03 eV, or once they are under 0.35 eV/Å and two steps have gained under 0.03 eV.", "check_against_measurements": {"summary": "This method failed its comparison with measurements on such contacts. Against published electron barriers of 13 contacts on GaN and AlN, it was 1.16 eV off (root mean square), though studies of n-type and p-type layers differ by more than that among themselves. Within one study, the difference between two contacts was 1.00 eV off, which is worse than the 0.42 eV of predicting none. AlGaN₂, BN, most compounds and interface energies are unchecked. That comparison came before the search was made to favour stoichiometric faces, and a rerun of most of its cases was still worse than predicting none. The calculated gaps of GaN and AlN are 3.15 and 5.61 eV, against a measured 3.43 (Liu et al., MRS Proceedings) and 6.02 (Physical Review B 82, 075208, 2010). So these values are this method's, and aren't known to be a real contact's.", "properties": {}}, "notes": ["on this polar face the barrier is rough, as the potential's slope in the semiconductor's middle is followed in a straight line to the face", "every interface is clean and at 0 K; the search lets the outer 3 to 4 Å of each crystal mix, which for a reactive metal can take up most or all of the contact, as that may be only 11 Å thick", "the search is short and can miss the lowest arrangement, and the barriers have no image lowering or band bending", "the k-mesh is shifted to leave out the zone's centre, so states at a band's very edge aren't sampled; a negative barrier means that the Fermi level lies in the band, and its size is rough", "VASP supplied the band edges' small steps from the k-mesh to the true extrema, and the spin–orbit shift", "in choosing the cells, any more or less N than a stoichiometric face has was priced at whichever end of the semiconductor's range of chemical potentials favours it least", "the search could add or remove outer atoms, so the element that meets the contact needn't be the one that usually ends this face"], "electron_barrier_eV": 2.14, "hole_barrier_eV": 3.47, "hse06_band_gap_eV": 5.61, "interface_energy_J_per_m2": 2.1, "interface_energy_with_no_reservoir_J_per_m2": 2.14, "values_are": "means over the cells", "cells_without_a_result": 0, "barrier_standard_error_eV": 0.19, "barrier_standard_error_is": "from the 0.27 eV by which such a contact's cells usually scatter", "chemical_potentials_against_the_elements_eV": {"Al": -1.63, "N": -1.63, "Au": -0.47, "In": -0.23}, "cells": [{"contact_face": "(111)", "contact_strains_percent": [0.3, 0.3], "area_angstrom2": 75.2, "formula": "Al81Au17In31N81", "electron_barrier_eV": 2.02, "hole_barrier_eV": 3.59, "interface_energy_J_per_m2": 2.09, "rough_electron_barrier_at_the_opposite_face_eV": 3.53, "k_mesh": [4, 4, 1], "largest_force_eV_per_angstrom": 0.059, "relaxation_settled": true, "thickest_mixed_layer_angstrom": 0.0, "contact_atoms": 48, "contact_atoms_over_3.6_angstrom_from_the_semiconductors": 32, "structure_from_the_learned_potential": {"lattice_angstrom": [[9.318, 0.0, 0.0], [-4.659, 8.069, 0.0], [0.315, -3.093, 38.078]], "species": ["Au", "Au", "Au", "Au", "In", "In", "In", "In", "In", "In", "In", "N", "N", "N", "N", "N", "N", "N", "N", "N", "Al", "Al", "Al", "Al", "Al", "Al", "Al", "Al", "Al", "N", "N", "N", "N", "N", "N", "N", "N", "N", "Al", "Al", "Al", "Al", "Al", "Al", "Al", "Al", "Al", "N", "N", "N", "N", "N", "N", "N", "N", "N", "Al", "Al", "Al", "Al", "Al", "Al", "Al", "Al", "Al", "N", "N", "N", "N", "N", "N", "N", "N", "N", "Al", "Al", "Al", "Al", "Al", "Al", "Al", "Al", "Al", "N", "N", "N", "N", "N", "N", "N", "N", "N", "Al", "Al", "Al", "Al", "Al", "Al", "Al", "Al", "Al", "N", "N", "N", "N", "N", "N", "N", "N", "N", "Al", "Al", "Al", "Al", "Al", "Al", "Al", "Al", "Al", "N", "N", "N", "N", "N", "N", "N", "N", "N", "Al", "Al", "Al", "Al", "Al", "Al", "Al", "Al", "Al", "N", "N", "N", "N", "N", "N", "N", "N", "N", "Al", "Al", "Al", "Al", "Al", "Al", "Al", "Al", "Al", "N", "N", "N", "N", "N", "N", "N", "N", "N", "Al", "Al", "Al", "Al", "Al", "Al", "Al", "Al", "Al", "Au", "Au", "Au", "Au", "Au", "In", "In", "In", "In", "In", "In", "In", "In", "Au", "Au", "Au", "Au", "In", "In", "In", "In", "In", "In", "In", "In", "Au", "Au", "Au", "Au", "In", "In", "In", "In", "In", "In", "In", "In"], "cartesian_positions_angstrom": [[4.709, 6.228, -14.463], [2.802, 1.934, -14.257], [0.35, 5.864, -13.756], [7.524, 2.138, -13.76], [-1.552, 7.88, -12.498], [4.787, 2.762, -12.502], [1.611, 8.037, -12.432], [2.911, 5.328, -12.412], [-0.036, 0.193, -12.418], [-2.995, 5.293, -12.392], [-0.033, 3.599, -11.911], [-1.548, 8.057, -10.289], [4.665, 2.686, -10.288], [6.217, -0.005, -10.249], [1.479, 2.728, -10.27], [0.004, 0.01, -10.234], [3.096, 5.367, -10.232], [-3.102, 5.372, -10.211], [-0.01, 5.304, -10.202], [-1.495, 2.732, -10.201], [3.066, 1.811, -9.765], [-0.003, 7.122, -9.71], [6.25, 1.818, -9.711], [-3.098, 7.176, -9.665], [4.655, 4.468, -9.664], [3.11, 7.169, -9.655], [-0.001, 1.796, -9.598], [1.546, 4.477, -9.599], [-1.557, 4.482, -9.572], [3.098, 1.796, -7.828], [0.0, 7.167, -7.795], [6.215, 1.794, -7.796], [-3.107, 7.173, -7.772], [4.657, 4.481, -7.772], [3.111, 7.169, -7.767], [0.004, 1.782, -7.72], [1.564, 4.483, -7.72], [-1.565, 4.489, -7.7], [3.112, 0.007, -7.2], [4.654, 2.679, -7.2], [6.206, 0.002, -7.193], [7.759, 2.684, -7.162], [0.001, 5.386, -7.161], [1.563, 2.682, -7.164], [4.661, 8.062, -7.155], [3.112, 5.379, -7.155], [6.202, 5.384, -7.154], [0.0, -0.006, -5.265], [-1.557, 2.685, -5.266], [-3.113, 5.382, -5.263], [3.107, 0.002, -5.291], [1.559, 2.685, -5.268], [0.002, 5.384, -5.265], [6.211, -0.001, -5.286], [4.656, 2.686, -5.291], [3.11, 5.38, -5.265], [3.103, 7.173, -4.678], [6.208, 1.79, -4.683], [4.658, 4.478, -4.678], [-3.103, 7.174, -4.678], [0.0, 1.792, -4.681], [-1.554, 4.482, -4.683], [-0.0, 7.175, -4.683], [3.108, 1.79, -4.681], [1.553, 4.482, -4.681], [3.106, 7.173, -2.781], [6.212, 1.793, -2.781], [4.659, 4.483, -2.781], [-3.106, 7.173, -2.781], [0.0, 1.793, -2.781], [-1.553, 4.483, -2.781], [0.0, 7.173, -2.781], [3.106, 1.793, -2.781], [1.553, 4.483, -2.781], [0.0, 0.0, -2.193], [-1.553, 2.69, -2.193], [-3.106, 5.38, -2.193], [3.106, 0.0, -2.193], [1.553, 2.69, -2.193], [0.0, 5.38, -2.193], [6.212, 0.0, -2.193], [4.659, 2.69, -2.193], [3.106, 5.38, -2.193], [0.0, 0.0, -0.294], [-1.553, 2.69, -0.294], [-3.106, 5.38, -0.294], [3.106, 0.0, -0.294], [1.553, 2.69, -0.294], [0.0, 5.38, -0.294], [6.212, 0.0, -0.294], [4.659, 2.69, -0.294], [3.106, 5.38, -0.294], [3.106, 7.173, 0.294], [6.212, 1.793, 0.294], [4.659, 4.483, 0.294], [-3.106, 7.173, 0.294], [0.0, 1.793, 0.294], [-1.553, 4.483, 0.294], [0.0, 7.173, 0.294], [3.106, 1.793, 0.294], [1.553, 4.483, 0.294], [3.106, 7.173, 2.193], [6.212, 1.793, 2.193], [4.659, 4.483, 2.193], [-3.106, 7.173, 2.193], [0.0, 1.793, 2.193], [-1.553, 4.483, 2.193], [0.0, 7.173, 2.193], [3.106, 1.793, 2.193], [1.553, 4.483, 2.193], [0.0, 0.0, 2.781], [-1.553, 2.69, 2.781], [-3.106, 5.38, 2.781], [3.106, 0.0, 2.781], [1.553, 2.69, 2.781], [0.0, 5.38, 2.781], [6.212, 0.0, 2.781], [4.659, 2.69, 2.781], [3.106, 5.38, 2.781], [-0.008, -0.006, 4.689], [-1.553, 2.696, 4.691], [-3.105, 5.378, 4.687], [3.106, 0.002, 4.713], [1.553, 2.691, 4.71], [-0.002, 5.378, 4.687], [6.22, -0.005, 4.689], [4.658, 2.69, 4.71], [3.106, 5.386, 4.693], [3.105, 7.171, 5.286], [6.222, 1.783, 5.248], [4.657, 4.497, 5.256], [-3.121, 7.166, 5.25], [-0.011, 1.783, 5.247], [-1.554, 4.489, 5.263], [0.015, 7.166, 5.25], [3.106, 1.796, 5.261], [1.554, 4.498, 5.255], [3.107, 1.8, 7.237], [0.024, 7.163, 7.16], [-3.129, 7.162, 7.159], [6.23, 1.775, 7.158], [-0.018, 1.776, 7.157], [4.658, 4.505, 7.173], [1.555, 4.505, 7.172], [-1.552, 4.498, 7.19], [3.107, 7.168, 7.229], [-1.553, 8.012, 7.64], [1.498, 2.716, 7.658], [4.715, 2.717, 7.66], [-1.553, 2.693, 7.715], [0.007, 5.388, 7.757], [6.205, 5.387, 7.758], [-4.655, 8.069, 7.778], [1.55, 8.067, 7.78], [3.106, 5.372, 7.789], [3.107, -0.016, 9.537], [1.524, 2.682, 9.578], [4.686, 2.68, 9.582], [-1.554, 2.713, 9.623], [0.01, 5.391, 9.699], [6.2, 5.39, 9.701], [0.027, 0.007, 9.731], [6.183, 0.005, 9.736], [3.106, 5.336, 9.749], [3.105, 1.788, 9.673], [-1.553, 4.497, 10.232], [-0.015, 1.828, 10.273], [6.225, 1.826, 10.277], [-3.042, 7.187, 10.294], [-0.066, 7.186, 10.298], [1.526, 4.431, 10.299], [4.683, 4.428, 10.303], [3.107, 7.165, 10.294], [-1.552, 7.195, 12.496], [7.751, 1.758, 12.518], [5.366, 3.221, 12.529], [0.807, 3.239, 12.515], [3.09, 7.066, 12.824], [3.085, 4.433, 13.284], [5.337, 0.405, 13.381], [0.846, 0.4, 13.324], [-1.581, 4.586, 13.32], [5.325, 2.933, 15.349], [0.7, 2.949, 15.324], [-1.626, 7.036, 15.364], [2.98, 6.964, 15.547], [3.007, 4.256, 16.242], [5.336, 0.266, 16.345], [-1.642, 4.287, 16.175], [0.666, 0.26, 16.23], [7.676, 1.64, 17.234], [5.36, 5.626, 17.164], [2.988, 1.602, 17.214], [0.663, 5.613, 17.237], [3.007, 4.305, 19.124], [5.37, 0.263, 19.194], [-1.624, 4.292, 19.116], [0.646, 0.291, 19.113], [0.722, 5.622, 20.106], [2.986, 1.62, 20.032], [5.333, 5.663, 19.984], [7.681, 1.631, 20.128], [5.326, 2.974, 20.951], [3.033, 7.014, 21.159], [0.677, 2.945, 21.181], [-1.628, 6.97, 20.964], [0.806, 5.597, 22.933], [2.812, 1.442, 22.845], [5.376, 5.877, 22.814], [7.788, 1.551, 22.993]]}, "structure_relaxed_in_r2scan": {"lattice_angstrom": [[9.318, 0.0, 0.0], [-4.659, 8.069, 0.0], [0.352, -3.05, 38.018]], "species": ["Au", "Au", "Au", "Au", "In", "In", "In", "In", "In", "In", "In", "N", "N", "N", "N", "N", "N", "N", "N", "N", "Al", "Al", "Al", "Al", "Al", "Al", "Al", "Al", "Al", "N", "N", "N", "N", "N", "N", "N", "N", "N", "Al", "Al", "Al", "Al", "Al", "Al", "Al", "Al", "Al", "N", "N", "N", "N", "N", "N", "N", "N", "N", "Al", "Al", "Al", "Al", "Al", "Al", "Al", "Al", "Al", "N", "N", "N", "N", "N", "N", "N", "N", "N", "Al", "Al", "Al", "Al", "Al", "Al", "Al", "Al", "Al", "N", "N", "N", "N", "N", "N", "N", "N", "N", "Al", "Al", "Al", "Al", "Al", "Al", "Al", "Al", "Al", "N", "N", "N", "N", "N", "N", "N", "N", "N", "Al", "Al", "Al", "Al", "Al", "Al", "Al", "Al", "Al", "N", "N", "N", "N", "N", "N", "N", "N", "N", "Al", "Al", "Al", "Al", "Al", "Al", "Al", "Al", "Al", "N", "N", "N", "N", "N", "N", "N", "N", "N", "Al", "Al", "Al", "Al", "Al", "Al", "Al", "Al", "Al", "N", "N", "N", "N", "N", "N", "N", "N", "N", "Al", "Al", "Al", "Al", "Al", "Al", "Al", "Al", "Al", "Au", "Au", "Au", "Au", "Au", "In", "In", "In", "In", "In", "In", "In", "In", "Au", "Au", "Au", "Au", "In", "In", "In", "In", "In", "In", "In", "In", "Au", "Au", "Au", "Au", "In", "In", "In", "In", "In", "In", "In", "In"], "cartesian_positions_angstrom": [[4.628, 6.302, -14.345], [2.805, 1.934, -14.234], [0.356, 5.922, -13.751], [7.464, 2.089, -13.822], [-1.526, 7.852, -12.515], [4.837, 2.77, -12.525], [1.651, 8.028, -12.412], [2.908, 5.308, -12.38], [-0.007, 0.238, -12.389], [-3.037, 5.319, -12.373], [-0.036, 3.589, -11.926], [-1.544, 8.059, -10.281], [4.669, 2.686, -10.282], [6.219, -0.001, -10.229], [1.489, 2.726, -10.243], [0.004, 0.02, -10.21], [3.093, 5.369, -10.208], [-3.106, 5.38, -10.197], [-0.012, 5.312, -10.176], [-1.5, 2.735, -10.178], [3.074, 1.81, -9.766], [-0.002, 7.127, -9.708], [6.249, 1.821, -9.708], [-3.093, 7.185, -9.667], [4.655, 4.464, -9.667], [3.11, 7.174, -9.655], [-0.002, 1.807, -9.592], [1.54, 4.478, -9.595], [-1.558, 4.487, -9.575], [3.101, 1.796, -7.81], [0.002, 7.171, -7.778], [6.215, 1.794, -7.778], [-3.106, 7.175, -7.762], [4.657, 4.482, -7.762], [3.112, 7.17, -7.756], [0.004, 1.784, -7.703], [1.564, 4.485, -7.705], [-1.568, 4.492, -7.688], [3.113, 0.008, -7.2], [4.655, 2.68, -7.2], [6.208, 0.003, -7.192], [7.758, 2.688, -7.165], [-0.0, 5.387, -7.166], [1.565, 2.684, -7.166], [4.662, 8.064, -7.156], [3.112, 5.38, -7.157], [6.201, 5.386, -7.155], [0.001, -0.004, -5.258], [-1.557, 2.687, -5.258], [-3.113, 5.384, -5.256], [3.107, 0.003, -5.283], [1.56, 2.686, -5.261], [0.001, 5.384, -5.259], [6.212, 0.0, -5.278], [4.657, 2.688, -5.283], [3.11, 5.382, -5.259], [3.105, 7.174, -4.683], [6.209, 1.792, -4.688], [4.658, 4.479, -4.683], [-3.103, 7.175, -4.683], [0.001, 1.793, -4.687], [-1.554, 4.484, -4.689], [0.0, 7.176, -4.689], [3.109, 1.791, -4.686], [1.554, 4.483, -4.687], [3.106, 7.173, -2.781], [6.212, 1.793, -2.781], [4.659, 4.483, -2.781], [-3.106, 7.173, -2.781], [0.0, 1.793, -2.781], [-1.553, 4.483, -2.781], [0.0, 7.173, -2.781], [3.106, 1.793, -2.781], [1.553, 4.483, -2.781], [0.0, 0.0, -2.193], [-1.553, 2.69, -2.193], [-3.106, 5.38, -2.193], [3.106, 0.0, -2.193], [1.553, 2.69, -2.193], [0.0, 5.38, -2.193], [6.212, 0.0, -2.193], [4.659, 2.69, -2.193], [3.106, 5.38, -2.193], [0.0, 0.0, -0.294], [-1.553, 2.69, -0.294], [-3.106, 5.38, -0.294], [3.106, 0.0, -0.294], [1.553, 2.69, -0.294], [0.0, 5.38, -0.294], [6.212, 0.0, -0.294], [4.659, 2.69, -0.294], [3.106, 5.38, -0.294], [3.106, 7.173, 0.294], [6.212, 1.793, 0.294], [4.659, 4.483, 0.294], [-3.106, 7.173, 0.294], [0.0, 1.793, 0.294], [-1.553, 4.483, 0.294], [0.0, 7.173, 0.294], [3.106, 1.793, 0.294], [1.553, 4.483, 0.294], [3.106, 7.173, 2.193], [6.212, 1.793, 2.193], [4.659, 4.483, 2.193], [-3.106, 7.173, 2.193], [0.0, 1.793, 2.193], [-1.553, 4.483, 2.193], [0.0, 7.173, 2.193], [3.106, 1.793, 2.193], [1.553, 4.483, 2.193], [0.0, 0.0, 2.781], [-1.553, 2.69, 2.781], [-3.106, 5.38, 2.781], [3.106, 0.0, 2.781], [1.553, 2.69, 2.781], [0.0, 5.38, 2.781], [6.212, 0.0, 2.781], [4.659, 2.69, 2.781], [3.106, 5.38, 2.781], [-0.011, -0.006, 4.686], [-1.555, 2.693, 4.687], [-3.109, 5.376, 4.681], [3.103, -0.005, 4.692], [1.546, 2.691, 4.689], [-0.0, 5.376, 4.682], [6.218, -0.007, 4.684], [4.661, 2.69, 4.69], [3.103, 5.383, 4.69], [3.103, 7.168, 5.301], [6.217, 1.782, 5.26], [4.655, 4.49, 5.269], [-3.122, 7.165, 5.262], [-0.009, 1.783, 5.263], [-1.555, 4.49, 5.27], [0.01, 7.166, 5.261], [3.102, 1.795, 5.247], [1.552, 4.49, 5.272], [3.1, 1.796, 7.154], [0.015, 7.164, 7.159], [-3.131, 7.162, 7.16], [6.22, 1.775, 7.161], [-0.016, 1.777, 7.166], [4.654, 4.489, 7.176], [1.551, 4.49, 7.181], [-1.556, 4.499, 7.18], [3.101, 7.163, 7.232], [-1.559, 8.044, 7.661], [1.527, 2.691, 7.7], [4.676, 2.689, 7.691], [-1.559, 2.697, 7.736], [0.003, 5.386, 7.778], [6.199, 5.383, 7.781], [-4.657, 8.065, 7.809], [1.541, 8.066, 7.808], [3.104, 5.361, 7.819], [3.096, -0.002, 9.528], [1.544, 2.662, 9.602], [4.658, 2.656, 9.585], [-1.561, 2.733, 9.621], [0.011, 5.396, 9.7], [6.19, 5.386, 9.701], [0.016, 0.005, 9.744], [6.178, 0.005, 9.744], [3.104, 5.327, 9.757], [3.102, 1.768, 9.927], [-1.555, 4.512, 10.274], [-0.033, 1.836, 10.293], [6.225, 1.836, 10.289], [-3.043, 7.183, 10.32], [-0.085, 7.189, 10.32], [1.515, 4.424, 10.326], [4.686, 4.409, 10.332], [3.098, 7.16, 10.33], [-1.58, 7.22, 12.485], [7.748, 1.726, 12.508], [5.343, 3.187, 12.537], [0.784, 3.229, 12.52], [3.047, 7.057, 12.837], [3.072, 4.406, 13.336], [5.299, 0.425, 13.463], [0.843, 0.41, 13.402], [-1.602, 4.591, 13.314], [5.381, 2.957, 15.393], [0.804, 2.991, 15.335], [-1.595, 7.065, 15.365], [3.039, 7.014, 15.553], [3.126, 4.289, 16.334], [5.41, 0.259, 16.399], [-1.536, 4.296, 16.155], [0.738, 0.308, 16.29], [7.75, 1.664, 17.254], [5.48, 5.652, 17.161], [3.084, 1.605, 17.229], [0.763, 5.598, 17.201], [3.045, 4.336, 19.195], [5.41, 0.318, 19.218], [-1.626, 4.329, 19.103], [0.65, 0.366, 19.134], [0.734, 5.65, 20.065], [3.023, 1.634, 20.036], [5.376, 5.737, 19.974], [7.702, 1.703, 20.159], [5.372, 3.018, 21.029], [3.056, 7.049, 21.145], [0.724, 2.986, 21.18], [-1.57, 6.999, 20.955], [0.802, 5.625, 22.89], [2.785, 1.475, 22.837], [5.4, 5.981, 22.78], [7.813, 1.617, 22.994]]}}, {"contact_face": "(111)", "contact_strains_percent": [2.1, 2.1], "area_angstrom2": 58.5, "formula": "Al63Au12In24N63", "electron_barrier_eV": 2.25, "hole_barrier_eV": 3.36, "interface_energy_J_per_m2": 2.12, "rough_electron_barrier_at_the_opposite_face_eV": 3.85, "k_mesh": [4, 4, 1], "largest_force_eV_per_angstrom": 0.08, "relaxation_settled": true, "thickest_mixed_layer_angstrom": 0.0, "contact_atoms": 36, "contact_atoms_over_3.6_angstrom_from_the_semiconductors": 24, "structure_from_the_learned_potential": {"lattice_angstrom": [[-1.553, 8.069, 0.0], [-6.212, -5.38, 0.0], [-0.017, 1.805, 37.972]], "species": ["Au", "Au", "Au", "In", "In", "In", "In", "In", "In", "N", "N", "N", "N", "N", "N", "N", "Al", "Al", "Al", "Al", "Al", "Al", "Al", "N", "N", "N", "N", "N", "N", "N", "Al", "Al", "Al", "Al", "Al", "Al", "Al", "N", "N", "N", "N", "N", "N", "N", "Al", "Al", "Al", "Al", "Al", "Al", "Al", "N", "N", "N", "N", "N", "N", "N", "Al", "Al", "Al", "Al", "Al", "Al", "Al", "N", "N", "N", "N", "N", "N", "N", "Al", "Al", "Al", "Al", "Al", "Al", "Al", "N", "N", "N", "N", "N", "N", "N", "Al", "Al", "Al", "Al", "Al", "Al", "Al", "N", "N", "N", "N", "N", "N", "N", "Al", "Al", "Al", "Al", "Al", "Al", "Al", "N", "N", "N", "N", "N", "N", "N", "Al", "Al", "Al", "Al", "Al", "Al", "Al", "N", "N", "N", "N", "N", "N", "N", "Al", "Al", "Al", "Al", "Al", "Al", "Al", "Au", "Au", "Au", "In", "In", "In", "In", "In", "In", "Au", "Au", "Au", "In", "In", "In", "In", "In", "In", "Au", "Au", "Au", "In", "In", "In", "In", "In", "In"], "cartesian_positions_angstrom": [[-3.117, -1.796, -14.582], [-6.219, 1.79, -14.465], [-1.556, 2.708, -14.325], [-0.124, 0.151, -12.439], [-6.296, -0.184, -12.442], [-4.475, 2.704, -12.44], [-2.997, 0.104, -12.424], [-4.824, -2.649, -12.423], [-3.078, 5.216, -12.426], [-4.656, 2.679, -10.239], [-6.221, -0.003, -10.24], [-6.208, -5.377, -10.238], [-3.107, -0.004, -10.23], [-3.106, 5.376, -10.231], [-4.66, -2.694, -10.229], [-1.554, 2.686, -10.16], [-6.212, 1.789, -9.673], [-1.547, -0.901, -9.659], [-4.663, 4.474, -9.659], [-4.663, -0.895, -9.66], [-3.07, 1.811, -9.655], [-6.249, -3.569, -9.654], [-1.554, 4.437, -9.655], [-6.212, 1.791, -7.772], [-4.661, -0.901, -7.764], [-1.554, -0.896, -7.764], [-4.656, 4.48, -7.764], [-3.121, 1.783, -7.747], [-6.197, -3.597, -7.746], [-1.553, 4.499, -7.746], [-1.553, 2.688, -7.202], [-7.761, 2.688, -7.17], [-4.661, 2.685, -7.171], [-6.213, 0.001, -7.17], [-3.109, -0.001, -7.169], [-4.658, -2.694, -7.168], [-3.104, 5.38, -7.169], [-4.657, -2.69, -5.269], [-6.209, 0.0, -5.27], [-3.106, -0.004, -5.269], [-4.662, 2.69, -5.27], [-0.0, -0.005, -5.27], [-1.553, 2.688, -5.283], [-3.108, 5.379, -5.269], [-6.215, -3.587, -4.688], [-1.553, 4.479, -4.688], [-4.658, -0.898, -4.68], [-6.212, 1.792, -4.679], [-1.554, -0.899, -4.68], [-3.104, 1.794, -4.688], [-4.66, 4.482, -4.68], [-6.212, -3.586, -2.781], [-1.553, 4.483, -2.781], [-4.659, -0.897, -2.781], [-6.212, 1.793, -2.781], [-1.553, -0.897, -2.781], [-3.106, 1.793, -2.781], [-4.659, 4.483, -2.781], [-4.659, -2.69, -2.193], [-6.212, 0.0, -2.193], [-3.106, 0.0, -2.193], [-4.659, 2.69, -2.193], [0.0, 0.0, -2.193], [-1.553, 2.69, -2.193], [-3.106, 5.38, -2.193], [-4.659, -2.69, -0.294], [-6.212, 0.0, -0.294], [-3.106, 0.0, -0.294], [-4.659, 2.69, -0.294], [0.0, 0.0, -0.294], [-1.553, 2.69, -0.294], [-3.106, 5.38, -0.294], [-6.212, -3.586, 0.294], [-1.553, 4.483, 0.294], [-4.659, -0.897, 0.294], [-6.212, 1.793, 0.294], [-1.553, -0.897, 0.294], [-3.106, 1.793, 0.294], [-4.659, 4.483, 0.294], [-6.212, -3.586, 2.193], [-1.553, 4.483, 2.193], [-4.659, -0.897, 2.193], [-6.212, 1.793, 2.193], [-1.553, -0.897, 2.193], [-3.106, 1.793, 2.193], [-4.659, 4.483, 2.193], [-4.659, -2.69, 2.781], [-6.212, 0.0, 2.781], [-3.106, 0.0, 2.781], [-4.659, 2.69, 2.781], [0.0, 0.0, 2.781], [-1.553, 2.69, 2.781], [-3.106, 5.38, 2.781], [-4.659, -2.693, 4.692], [-6.22, 0.004, 4.692], [-3.106, 0.0, 4.7], [-4.662, 2.692, 4.692], [0.003, 0.002, 4.692], [-1.545, 2.695, 4.692], [-3.105, 5.371, 4.692], [-6.212, -3.587, 5.267], [-1.553, 4.484, 5.278], [-4.673, -0.899, 5.246], [-6.211, 1.795, 5.267], [-1.543, -0.907, 5.246], [-3.101, 1.808, 5.247], [-4.66, 4.484, 5.267], [-1.541, -0.916, 7.155], [-4.682, -0.895, 7.154], [-3.093, 1.815, 7.155], [-6.206, 1.799, 7.194], [-6.21, -3.591, 7.193], [-4.664, 4.486, 7.193], [-1.552, 4.485, 7.218], [-3.105, 0.002, 7.62], [-1.561, 8.061, 7.739], [-4.663, -2.676, 7.739], [-4.646, 2.69, 7.74], [-1.543, 2.685, 7.763], [-3.116, 5.377, 7.764], [-6.21, 0.013, 7.763], [-3.106, 0.001, 9.488], [-0.039, -0.025, 9.678], [-4.661, -2.641, 9.677], [-4.616, 2.671, 9.679], [-1.53, 2.667, 9.725], [-3.138, 5.374, 9.727], [-6.202, 0.033, 9.725], [-3.082, 1.722, 10.211], [-4.609, -0.838, 10.211], [-1.628, -0.878, 10.213], [-1.553, 4.484, 10.265], [-6.214, 1.857, 10.285], [-6.157, -3.615, 10.285], [-4.712, 4.454, 10.287], [-3.109, -0.004, 12.377], [-6.219, 3.588, 12.45], [-1.552, 4.482, 12.776], [-4.189, 5.404, 13.148], [-1.048, 1.743, 13.148], [-5.654, 0.924, 13.151], [-3.133, 0.006, 15.172], [-6.236, 3.592, 15.221], [-1.584, 4.491, 15.476], [-1.076, 1.774, 16.043], [-4.184, 5.412, 16.043], [-5.693, 0.902, 16.047], [-3.682, 2.691, 16.987], [-5.187, -1.81, 16.984], [-2.09, 7.209, 16.986], [-1.064, 1.799, 18.934], [-4.174, 5.399, 18.934], [-5.71, 0.913, 18.936], [-3.626, 2.731, 19.821], [-5.234, -1.777, 19.817], [-2.08, 7.155, 19.817], [-6.237, 3.599, 20.719], [-1.579, 4.498, 20.807], [-3.133, 0.013, 20.66], [-3.646, 2.75, 22.659], [-5.239, -1.809, 22.652], [-2.061, 7.175, 22.65]]}, "structure_relaxed_in_r2scan": {"lattice_angstrom": [[-1.553, 8.069, 0.0], [-6.212, -5.38, 0.0], [0.334, 1.566, 37.858]], "species": ["Au", "Au", "Au", "In", "In", "In", "In", "In", "In", "N", "N", "N", "N", "N", "N", "N", "Al", "Al", "Al", "Al", "Al", "Al", "Al", "N", "N", "N", "N", "N", "N", "N", "Al", "Al", "Al", "Al", "Al", "Al", "Al", "N", "N", "N", "N", "N", "N", "N", "Al", "Al", "Al", "Al", "Al", "Al", "Al", "N", "N", "N", "N", "N", "N", "N", "Al", "Al", "Al", "Al", "Al", "Al", "Al", "N", "N", "N", "N", "N", "N", "N", "Al", "Al", "Al", "Al", "Al", "Al", "Al", "N", "N", "N", "N", "N", "N", "N", "Al", "Al", "Al", "Al", "Al", "Al", "Al", "N", "N", "N", "N", "N", "N", "N", "Al", "Al", "Al", "Al", "Al", "Al", "Al", "N", "N", "N", "N", "N", "N", "N", "Al", "Al", "Al", "Al", "Al", "Al", "Al", "N", "N", "N", "N", "N", "N", "N", "Al", "Al", "Al", "Al", "Al", "Al", "Al", "Au", "Au", "Au", "In", "In", "In", "In", "In", "In", "Au", "Au", "Au", "In", "In", "In", "In", "In", "In", "Au", "Au", "Au", "In", "In", "In", "In", "In", "In"], "cartesian_positions_angstrom": [[-3.244, -1.647, -14.46], [-6.239, 1.889, -14.4], [-1.784, 3.059, -14.013], [-0.124, 0.166, -12.405], [-6.277, -0.21, -12.499], [-4.424, 2.743, -12.45], [-2.966, 0.196, -12.386], [-4.781, -2.729, -12.389], [-3.086, 5.294, -12.422], [-4.647, 2.681, -10.237], [-6.214, -0.005, -10.266], [-6.203, -5.378, -10.208], [-3.103, -0.002, -10.209], [-3.101, 5.379, -10.227], [-4.655, -2.691, -10.208], [-1.546, 2.682, -10.129], [-6.204, 1.784, -9.683], [-1.542, -0.898, -9.65], [-4.654, 4.472, -9.657], [-4.665, -0.89, -9.663], [-3.069, 1.814, -9.646], [-6.242, -3.572, -9.641], [-1.543, 4.441, -9.668], [-6.206, 1.788, -7.767], [-4.661, -0.9, -7.757], [-1.555, -0.897, -7.749], [-4.652, 4.481, -7.755], [-3.12, 1.784, -7.731], [-6.191, -3.597, -7.727], [-1.55, 4.503, -7.744], [-1.55, 2.691, -7.208], [-7.757, 2.684, -7.172], [-4.661, 2.685, -7.169], [-6.211, 0.002, -7.17], [-3.11, -0.001, -7.168], [-4.654, -2.693, -7.168], [-3.1, 5.38, -7.167], [-4.654, -2.688, -5.262], [-6.207, 0.001, -5.264], [-3.105, -0.004, -5.262], [-4.662, 2.691, -5.263], [0.002, -0.006, -5.264], [-1.552, 2.69, -5.278], [-3.107, 5.379, -5.262], [-6.214, -3.586, -4.695], [-1.551, 4.479, -4.692], [-4.657, -0.897, -4.684], [-6.211, 1.792, -4.683], [-1.552, -0.898, -4.685], [-3.103, 1.795, -4.694], [-4.658, 4.483, -4.684], [-6.212, -3.586, -2.781], [-1.553, 4.483, -2.781], [-4.659, -0.897, -2.781], [-6.212, 1.793, -2.781], [-1.553, -0.897, -2.781], [-3.106, 1.793, -2.781], [-4.659, 4.483, -2.781], [-4.659, -2.69, -2.193], [-6.212, 0.0, -2.193], [-3.106, 0.0, -2.193], [-4.659, 2.69, -2.193], [0.0, 0.0, -2.193], [-1.553, 2.69, -2.193], [-3.106, 5.38, -2.193], [-4.659, -2.69, -0.294], [-6.212, 0.0, -0.294], [-3.106, 0.0, -0.294], [-4.659, 2.69, -0.294], [0.0, 0.0, -0.294], [-1.553, 2.69, -0.294], [-3.106, 5.38, -0.294], [-6.212, -3.586, 0.294], [-1.553, 4.483, 0.294], [-4.659, -0.897, 0.294], [-6.212, 1.793, 0.294], [-1.553, -0.897, 0.294], [-3.106, 1.793, 0.294], [-4.659, 4.483, 0.294], [-6.212, -3.586, 2.193], [-1.553, 4.483, 2.193], [-4.659, -0.897, 2.193], [-6.212, 1.793, 2.193], [-1.553, -0.897, 2.193], [-3.106, 1.793, 2.193], [-4.659, 4.483, 2.193], [-4.659, -2.69, 2.781], [-6.212, 0.0, 2.781], [-3.106, 0.0, 2.781], [-4.659, 2.69, 2.781], [0.0, 0.0, 2.781], [-1.553, 2.69, 2.781], [-3.106, 5.38, 2.781], [-4.668, -2.691, 4.685], [-6.23, 0.005, 4.686], [-3.115, 0.002, 4.69], [-4.67, 2.694, 4.685], [-0.005, 0.003, 4.686], [-1.555, 2.696, 4.686], [-3.114, 5.371, 4.686], [-6.222, -3.585, 5.275], [-1.563, 4.484, 5.287], [-4.682, -0.896, 5.253], [-6.219, 1.796, 5.275], [-1.555, -0.905, 5.251], [-3.112, 1.808, 5.255], [-4.671, 4.485, 5.275], [-1.56, -0.912, 7.144], [-4.698, -0.891, 7.147], [-3.115, 1.817, 7.15], [-6.224, 1.801, 7.187], [-6.228, -3.588, 7.186], [-4.685, 4.487, 7.187], [-1.571, 4.485, 7.211], [-3.124, 0.005, 7.646], [-1.58, 8.063, 7.755], [-4.683, -2.671, 7.762], [-4.666, 2.692, 7.769], [-1.565, 2.683, 7.788], [-3.138, 5.38, 7.776], [-6.228, 0.015, 7.784], [-3.128, 0.007, 9.494], [-0.067, -0.024, 9.663], [-4.693, -2.631, 9.672], [-4.651, 2.682, 9.688], [-1.56, 2.67, 9.717], [-3.169, 5.377, 9.708], [-6.234, 0.036, 9.715], [-3.118, 1.728, 10.264], [-4.637, -0.826, 10.246], [-1.65, -0.877, 10.219], [-1.587, 4.487, 10.272], [-6.248, 1.859, 10.317], [-6.189, -3.613, 10.316], [-4.745, 4.468, 10.311], [-3.207, 0.051, 12.356], [-6.314, 3.619, 12.412], [-1.657, 4.545, 12.758], [-4.286, 5.471, 13.172], [-1.144, 1.787, 13.148], [-5.725, 0.955, 13.168], [-3.014, -0.019, 15.146], [-6.122, 3.577, 15.175], [-1.459, 4.481, 15.461], [-0.978, 1.752, 16.033], [-4.099, 5.39, 16.055], [-5.568, 0.903, 16.03], [-3.578, 2.68, 16.97], [-5.098, -1.813, 16.97], [-1.998, 7.186, 16.954], [-0.9, 1.76, 18.909], [-3.991, 5.365, 18.911], [-5.549, 0.88, 18.902], [-3.461, 2.695, 19.768], [-5.084, -1.805, 19.763], [-1.9, 7.124, 19.757], [-6.058, 3.598, 20.72], [-1.42, 4.476, 20.891], [-3.001, -0.03, 20.688], [-3.308, 2.682, 22.612], [-5.096, -1.878, 22.614], [-1.82, 7.199, 22.537]]}}], "notes_on_the_results": {"notes": ["the search could add or remove atoms at the chemical potentials given, as if from a reservoir, and the interface energy includes what that gained; had the two crystals been their only source, with pure elements left over, the same cells would give 2.14 J/m², or less if those elements reacted in turn"]}, "run_times": ["structure search with the learned potential PET-MAD, 2 runs (162 to 210 atoms): 518 to 821 s each on 16 vCPUs (AMD EPYC, Intel Xeon).", "r²SCAN relaxation in our DFT code, 2 runs (162 to 210 atoms): 280 to 380 s each on 16 vCPUs (AMD EPYC).", "r²SCAN single point in our DFT code (210 atoms): 1,783 s on 16 vCPUs (Intel Xeon).", "r²SCAN single point in our DFT code (162 atoms): 121 s on 16 vCPUs (AMD EPYC)."]}